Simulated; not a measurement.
{"formula": "Pt", "space_group": "Fm-3m", "property": "dilute substitutional solute", "of": {"solute": "Ti"}, "method": {"name": "r²SCAN supercell, relaxed in a fixed cell and corrected for its strain", "program": "dft", "known_error": "In pure non-magnetic metals, plain r²SCAN missed 22 measured heats of solution by 0.13 eV on average and up to 0.5, 32 changes of volume by 0.6 Å³ and up to 3.8, with transition metals' the worst, and 18 bindings with a vacancy by 0.07 eV and up to 0.2, and all three heats at saturation were 0.3 to 0.7 eV too high."}, "notes": ["One atom of Ti took the place of one of Pt in a supercell of 48 atoms that repeats every 9.7 Å, and the atoms were relaxed in the fixed cell.", "No site between the atoms was calculated. Each relaxation kept its starting symmetry, so a lower form with less would have been missed. Zero-point motion and the entropy of vibrations are left out.", "The values leave out spin–orbit coupling."], "caution": "The crystal's structure or ground state is in some doubt; see the notes after the results.", "structure": {"cell": {"a": 3.94}, "sites": [["Pt", "4a", 0, 0, 0]], "relaxed_in": "r²SCAN", "starting_structure": "a measured one from the Crystallography Open Database"}, "values": {"replaces": "Pt", "heat_of_solution_from_its_element_eV": -4.14, "heat_of_solution_at_saturation_eV": 0.25, "change_of_volume_Å3_per_solute_atom": -0.8, "strongest_binding_with_a_neighbouring_vacancy_eV": -0.14}, "ground_state": {"method": "r²SCAN", "program": "dft", "energy_above_hull_meV_per_atom": 0, "magnetic_order": "none"}, "notes_on_the_results": {"notes": ["Its heat of solution is −4.14 eV, counted from ω-Ti (space group P6/mmm, lower in r²SCAN than its usual form), so dissolving it gives off heat. At saturation the heat is 0.25 eV, with a chemical potential, counted from the element at 0 K, of −4.39 eV for Ti, in equilibrium with solid TiPt₈ from the Materials Project. The higher that is, the less dissolves.", "Relaxing moves the nearest atoms: 12 Pt by 0.05 Å inwards on average. By the cell's stress and the host's bulk modulus, each atom of Ti would shrink the crystal by 0.8 Å³, or 5% of a mean atom's volume. The Ti has next to no moment.", "Its binding energy with a vacancy of Pt at 2.79 Å is −0.14 eV, so they repel. There the Ti moves 0.04 Å towards the empty site. That is counted from the solute and the vacancy in cells of their own, with every cell corrected for its strain.", "The remaining notes are on the crystal's structure and ground state.", "Learned potentials relaxed some other structures of this formula and put them higher, and DFT didn't calculate them, so one may still be lower."]}, "run_times": {"this_property": ["Choice of a supercell: 4 s on 16 vCPUs (AMD EPYC).", "r²SCAN single point, 3 runs (1 atom, 10,080 k-points): 39 to 46 s each on 4 vCPUs (AMD EPYC), summing to 2.1 min.", "r²SCAN single point, 7 runs: from 70 s (47 atoms, 3×3×3 k-mesh, spin-polarised) to 5.4 min (47 atoms, 210 k-points) on 16 vCPUs (AMD EPYC), summing to 19 min.", "r²SCAN relaxation in a fixed cell, 6 runs (3×3×3 k-mesh): from 29 s (48 atoms, 4 steps) to 95 s (47 atoms, 5 steps) on 16 vCPUs (AMD EPYC), summing to 5.0 min.", "Together these used 6.5 vCPU-hours.", "Its runs, timed or not, include those on the perfect crystal, but not any shared ones behind its elements' energies and its competing phases."]}}